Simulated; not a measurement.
{"step": "SiH4* + Br* → SiH3* + HBr*", "covered_by": "Br*, 4 in the cell, or 3.6 a nm²", "face": "Mo(110)", "about": "Part of a network of reactions for the thermal atomic layer deposition of Mo on itself. The slab was cut from the crystal at rev-vdW-DF2's lattice (a = 3.149 Å), and is 6.7 Å thick, with its lowest 50% of atoms held. In rev-vdW-DF2's tests of this slab with Cl, CO and an adatom, a finer k-mesh than the energies' moved an energy of adsorption by up to 0.03 eV (1.5%), a wider cell (where the site was the same) by 0.02 eV (0.8%), and more held layers by 0.02 eV (0.9%), where the percentages are of those energies' mean size. ", "method": "Plane-wave PAW DFT in our DFT code. rev-vdW-DF2 made the structures and vibrations, from starts that learned potentials proposed, and r²SCAN+rVV10, optB88-vdW and RPBE are single points on those structures. optB88-vdW is close kin to rev-vdW-DF2, so their agreement shows little. RPBE has no dispersion, so it binds large fragments too weakly, to the slab and to each other. A star marks what is adsorbed. Energies are electronic, with no zero-point energy unless they say so. PET-MAD ran with D3 dispersion. The slab is Mo64, with its lowest 32 atoms held, in a cell of 1.12 nm² by 25 Å, with a dipole correction. Its k-mesh is 2×2 shifted for structures and 3×3 for energies, which are extrapolated from a Gaussian smearing of 0.2 eV. Each energy had a search for lower electronic states. rev-vdW-DF2's also tested for a magnet, and the other methods have spin only where it found one. In a bond or a structure the slab's atoms are marked (s) and the layer's (l), and z is from the slab's highest atom under the layer alone. Atoms count as bonded within 1.22 times the sum of their covalent radii plus 0.1 Å, and hollows of different stacking aren't told apart. Wavenumbers are with the slab held still, so by the reduced mass the stretch of a bond to one of its atoms is too low, by up to about half where that atom is much the lighter. The layer is held still too, so the stretch of a heavy atom's bond to one of its light atoms can be several times too low. The layer's copies are spectators, and whatever the equation names is added to them. Every structure has that same count, which stay whole on the slab but are arranged anew, and its energy is taken against the layer alone, as its own search arranged it, which needn't be the lowest way. What is added can squeeze the spectators into the rest of a small cell, which can cost more than on a wide face at this coverage. Only a metal atom that is added, bare or in a complex, may bond to spectators, and not if one of its ligands is their like. Any other bond to one counts as another species, and so as another step. Whether such a layer would form, or last at a process's temperature, isn't tested here. Each reactant and product is at its lowest found, in a cell of its own with the whole layer. But SiH4* was sought by landing the free molecule, so a lower form may lie behind a barrier. A path may pass through such a form, and the values still count from the given one.", "the_layer_alone_in_rev-vdW-DF2": {"copies_by_their_bonds": {"Br to 3 Mo": 4}}, "search": "The learned potential PET-MAD began 36 scans and 80 guesses with the bonds half made, and refined the lowest.", "known_errors": ["Against 15 barriers of small molecules on Ru, Rh, Ir and NiAl, derived from measurements (three are those of functionals that match molecular beams, one of them RPBE), the mean absolute error was 0.41 eV (46% of the mean size) in rev-vdW-DF2, 0.50 (55%) in r²SCAN+rVV10, 0.35 (39%) in optB88-vdW and 0.16 (18%) in RPBE. On average rev-vdW-DF2 put the 7 from the gas 0.56 eV (77%) too low, the 5 splittings on the surface 0.29 eV (31%) too low and the 3 recombinations 0.28 eV (22%) too high. In rev-vdW-DF2, 29 differences between them of over 0.2 eV (0.87 on average) were 58% off, and 86% had the right sign. So rev-vdW-DF2 missed our pass mark (0.2 eV and 25%, with differences under 50% off and 85% right in sign). RPBE met it. Trends between faces are barely tested. No measured case had a halogen, a precursor or a large ligand, or was on Mo or a silicide.", "That check is of clean faces. Among spectators only two values were checked, water's binding among O on Ru and CO's barrier to burning among O on Rh (with 0.44 of a layer, against the measured 0.5), and the mean absolute error was 0.18 eV (20% of the mean size) in rev-vdW-DF2, 0.33 (37%) in r²SCAN+rVV10, 0.18 (21%) in optB88-vdW and 0.27 (30%) in RPBE. These are too few for a pass.", "A lower arrangement may exist. A fragment that is no step's reactant has seldom had such a start.", "Of 161 random states and tops on covered faces, a search twice as long from another seed found one lower by over 0.1 eV for 29 (18%), by 1.12 eV at most, and only a higher one for 25. It found one for 1 of the 2 that had none.", "In 14 random cases with no spin in the narrower cells, VASP's r²SCAN+rVV10 gave the saddles' heights over their two ends within 0.008 eV of this program's on average (1.0% of their mean size), and 0.04 eV at worst."], "outcome": "Its barrier is unknown, which doesn't show that the step is slow. The search with the potential found no path from these reactants to these products. That may mean that the layer leaves it no room or reacts with it, or only that the search failed.", "reaction_energy_eV": {"covered": {"rev-vdW-DF2": 1.8, "r²SCAN+rVV10": 1.97, "optB88-vdW": 1.83, "RPBE": 1.76, "range": "0.21 eV, 11% of their mean size (0.17 eV without RPBE)", "signs": "agree"}, "clean": {"rev-vdW-DF2": 2.19, "r²SCAN+rVV10": 2.39, "optB88-vdW": 2.2, "RPBE": 2.12}}, "doubts": ["Some of these results are doubtful; see the notes after them."], "notes_on_the_results": {"doubts": ["In rev-vdW-DF2 1 of 6 starts of SiH4* didn't stay as they were. The lowest of those became SiH3* + H*, 0.38 eV below the given state, which may be short-lived.", "On PET-MAD 36 of 56 starts of SiH4* broke up, so it may split where it reaches the slab, as most of those starts put it in a ready hole in the layer. Its state is only the lowest that stayed whole.", "In rev-vdW-DF2 1 of 2 starts of SiH4* on the clean face didn't stay as they were. The lowest of those became SiH3* + H*, 0.32 eV below the given state, which may be short-lived.", "On PET-MAD 29 of 32 starts of SiH4* on the clean face broke up, so it may split as it lands. Its state is only the lowest that stayed whole.", "In rev-vdW-DF2 2 of 5 starts of SiH3* didn't stay as they were. The lowest of those became SiH2* + H*, 0.18 eV below the given state, which may be short-lived."]}, "run_times": ["a search for a fragment's layers with the learned potential PET-MAD (78 atoms): 1,186 s on 16 vCPUs (AMD EPYC).", "anneals by molecular dynamics, and relaxations with a learned potential, and not DFT (68 atoms): 87 s on one shared H100.", "relaxations with a learned potential, and not DFT (68 atoms): 1 s on one shared H100.", "rev-vdW-DF2 relaxation of a slab in our DFT code, 4 runs (68 atoms): 43 to 48 s each on 16 vCPUs (AMD EPYC).", "rev-vdW-DF2 single point on a slab in our DFT code, with a search for lower electronic states (68 atoms): 219 s on 16 vCPUs (AMD EPYC).", "a search for a fragment's poses with the learned potential PET-MAD (69 atoms): 153 s on 16 vCPUs (AMD EPYC).", "a search for a step's saddles with the learned potential PET-MAD, 2 runs (70 to 74 atoms): 415 to 896 s each on 16 vCPUs (AMD EPYC).", "a search for a fragment's poses among spectators with the learned potential PET-MAD (73 atoms): 385 s on 16 vCPUs (Intel Xeon)."]}